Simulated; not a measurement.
{"property": "adsorption energy", "adsorbate": "AcOH", "adsorbate_name": "acetic acid", "adsorbate_formula": "C2H4O2", "surface": "bare α-Al₂O₃(0001)", "series": ["Adsorption of the carboxylic acids, RCOOH, on bare α-Al₂O₃(0001), changing the group R", "Adsorption of AcOH on bare oxides, changing the oxide", "Adsorption of AcOH on bare Al₂O₃, changing its form and face", "Adsorption of AcOH on α-Al₂O₃(0001), changing how the surface is ended"], "definition": "The energy of the slab with one adsorbate, less those of the relaxed clean slab and the free adsorbate, so that a negative one means binding. It has no zero-point, thermal or spin–orbit term.", "method": "Plane-wave PAW DFT, with a dipole correction and Gaussian smearing of 0.01 eV, extrapolated to none. r²SCAN+rVV10 relaxed the slabs at a cutoff of 570 eV with the Γ point. rev-vdW-DF2, RPBE-D3, HSE06-D3 and ωB97M-V are self-consistent single points on those structures, at 510 eV (570 for ωB97M-V). D3 is the dftd3 library's, with zero damping for RPBE and Becke–Johnson damping for HSE06. The free adsorbate is in a box, at Γ. The DFT code's cutoffs are the middle of a smooth edge, and its single points have its search for lower electronic states. The slab's runs have no spin, and that with the adsorbate was tested for a magnetic state.", "slab": "The slab was cut from the bulk crystal, with 4 Al–O₃–Al layers, of which the lowest is held. Its back is bare and relaxed. Its cell has 56 Al and 84 O, and one adsorbate on one side, which is 0.73 per nm².", "search": "The learned potential PET-MAD with D3 and another learned potential proposed poses from 240 starts and 48 further moves. DFT took a few steps in 11 trials, and went on to relax 4. The search was for the whole molecule, and didn't look for its reactions, whose products may lie much lower. Starts were put in contact, so a barrier may lie between the gas and a structure here.", "known_errors": "Against 25 measured energies of small molecules on bare MgO, TiO₂ and ZnO, r²SCAN+rVV10 passed our check. It missed them by 0.12 eV on average (20% of their mean), always binding too strongly, and changes between like cases by 0.08 eV (23%). The other methods' errors in the energies were 9% in rev-vdW-DF2, 17% in RPBE-D3, 24% in HSE06-D3 and 19% in ωB97M-V. In 76 adsorptions of molecules on silicon and, less often, its oxide and nitride, mostly weak ones, the mean differences from our values corrected to CCSD(T) were 8% (0.05 eV) for r²SCAN+rVV10, 10% for rev-vdW-DF2, 12% for ωB97M-V, 15% for RPBE-D3 and 17% for HSE06-D3. In 70 random cases, two searches that were at least as thorough as this one differed by over 0.05 eV in five (by up to 1.2 eV, or about 50%), and in a sixth only one of them found a minimum with the molecule whole. So a lower structure is missed in a few per cent or more. In 25 cases, 1.3 to 2 times the area moved the energy by 0.02 eV on average (1%), and 0.19 at most. In 27 cases on nine crystalline faces, a slab half as thick again moved it by 0.01 eV on average (1%) and 0.08 at most, but on rutile TiO₂(110) the thickness moved it by up to 0.3 eV (12%).", "adsorption_energy_eV": {"r²SCAN+rVV10": -1.71, "rev-vdW-DF2": -1.51, "RPBE-D3": -1.43, "HSE06-D3": -1.73, "ωB97M-V": -1.69}, "agreement": "The 5 functionals agree on the sign. They span 0.30 eV, or 18% of r²SCAN+rVV10's value.", "lower_product_from_another_start": {"about": "So in r²SCAN+rVV10 the whole adsorbate is at best metastable. The barrier to this wasn't calculated and may be high, and other products may lie lower.", "binding": "It is split into C2H3O2 (bonded to the surface's Al) and H (bonded to the surface's O). Within the adsorbate 1 O–H bond opened.", "energy_from_the_same_zero_eV": {"r²SCAN+rVV10": -2.42, "rev-vdW-DF2": -2.24, "RPBE-D3": -2.16, "HSE06-D3": -2.36, "ωB97M-V": -2.33}}, "log10_of_the_desorption_rate_per_s": {"about": "Only an estimate, which takes the binding energy for the barrier. Its prefactor of 1e16 per second is assumed, and could be off by two or three powers of ten. Each 0.1 eV of error in the energy is about another, and r²SCAN+rVV10 mostly binds too strongly, so the true rate is probably higher, and may lie outside the range. A reaction may come first.", "150 °C": {"r²SCAN+rVV10": -4, "range_over_the_functionals": [-5, -1]}, "300 °C": {"r²SCAN+rVV10": 1, "range_over_the_functionals": [1, 3]}}, "in_r²SCAN+rVV10": {"geometry": {"about": "A bond here is a distance within 0.4 Å of the sum of two covalent radii, or 0.3 Å with H.", "binding": "1 of its O is bonded to 1 Al of the surface.", "bonds_to_the_surface": {"adsorbate O (which had bonds to 1 C) to surface Al (which had bonds to 3 O)": {"ang": [1.87], "bond_index_ICOBI": [0.42]}}, "height_of_its_lowest_O_over_the_outermost_Al_and_O_ang": 2.3, "its_most_changed_bonds_free_and_adsorbed_ang": {"C–O": [[1.356, 1.32], [1.203, 1.238]], "C–C": [[1.496, 1.473]], "C–H": [[1.085, 1.095], [1.09, 1.086], [1.091, 1.094]]}, "largest_move_in_the_slab_but_for_H_ang": {"Al": 0.33}, "shortest_distance_to_its_periodic_images_ang": 9.64}, "parts_of_the_energy_eV": {"straining_the_slab": 0.41, "straining_the_adsorbate": 0.12, "joining_the_two_in_those_shapes": -2.24}, "rVV10's_term_within_the_whole_eV": -0.23, "bader_charges_e": {"net_on_the_adsorbate's_atoms": 0.01, "at_its_closest_bonds_before_and_after": {"adsorbate O (which had bonds to 1 C)": [-1.23, -1.35], "surface Al (which had bonds to 3 O)": [2.55, 2.58]}}, "dipole_of_the_free_adsorbate_debye": 1.77, "shift_of_the_vacuum_level_on_adsorption_eV": -0.76, "other_relaxed_structures": [{"binding": "1 of its O is bonded to 1 Al of the surface. It donates 1 hydrogen bond.", "closest_bonds": ["adsorbate O (which had bonds to 1 C) to surface Al (which had bonds to 3 O), 1.87 Å"], "energy_from_the_same_zero_eV": -1.53}], "structure": {"about": "In Å, from the slab's nearest atom, with z along the outward normal.", "cell_ang": [[12.576, 0.0, 0.0], [-6.288, 10.891, 0.0], [0.0, 0.0, 28.0]], "adsorbate": ["C -0.24 2.46 2.31", "C -0.02 1.04 2.66", "O 0.03 0.09 1.87", "O 0.14 0.79 3.94", "H -1.20 2.55 1.81", "H 0.49 2.76 1.56", "H -0.20 3.08 3.20", "H 0.28 -0.17 4.04"], "nearest_atoms_of_the_slab": ["Al 0.00 0.00 0.00", "O 0.68 4.07 -0.47", "O -0.26 1.62 -0.51", "O -2.19 3.59 -0.47", "O 2.29 2.04 -0.44", "O 1.54 -0.58 -0.49", "O -1.27 -1.04 -0.49", "Al -0.90 4.68 -0.58", "Al 0.90 2.57 -1.62", "Al -1.78 2.05 -1.34", "O -2.91 0.97 -0.45", "Al 3.60 3.11 -0.40"]}}, "orbital_levels_from_the_vacuum_eV": {"about": "A thin slab's edges differ from a thick crystal's, and may be those of either face. An empty level within 1.2 eV of the vacuum is left out.", "r²SCAN+rVV10": {"clean_slab_over_the_whole_zone": {"highest_filled": -6.63, "lowest_empty": -1.29}, "free_adsorbate": {"highest_filled": -6.82}, "with_the_adsorbate_on_the_mesh": {"highest_filled": -5.79, "lowest_empty": -1.96, "shares_of_those_on_the_adsorbate": [0.0, 0.98]}}, "HSE06": {"clean_slab_over_the_whole_zone": {"highest_filled": -7.37}, "free_adsorbate": {"highest_filled": -7.8}, "with_the_adsorbate_on_the_mesh": {"highest_filled": -6.56, "lowest_empty": -1.5, "shares_of_those_on_the_adsorbate": [0.0, 0.97]}}}, "runs_below": "They are those on the slab with its adsorbate, and any that ran out of memory. The references' had like inputs, and are left out with their warnings. The first steps were stopped after six on purpose, which the DFT code can call a failure.", "run_times": ["relaxations with a learned potential, and not DFT (148 atoms): 45 s on one shared H100.", "search for poses with the learned potential PET-MAD-S 1.6.0 and D3 (148 atoms): 1,646 s on 16 vCPUs (AMD EPYC).", "r²SCAN+rVV10 first steps from several poses in the DFT code, 4 runs (148 atoms): 100 to 390 s each on 8 vCPUs (AMD EPYC).", "r²SCAN+rVV10 relaxation, 4 runs (148 atoms): 132 to 202 s each on 8 vCPUs (AMD EPYC).", "r²SCAN+rVV10 single point, 3 runs (148 atoms): 125 to 286 s each on 8 vCPUs (AMD EPYC).", "rev-vdW-DF2 and RPBE single points, 2 runs (148 atoms): 45 to 52 s each on 8 vCPUs (AMD EPYC).", "HSE06 single point, 2 runs (148 atoms): 13 to 19 s each on one H200.", "ωB97M-V single point, 2 runs (148 atoms): 21 to 44 s each on one H200."]}